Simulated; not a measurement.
{"formula": "CoMn2V3(PO4)6", "space_group": "P1", "property": "orbital make-up of the electronic states", "method": {"name": "r²SCAN+U (U = 2.3 eV on Co, 1.7 eV on Mn and 1 eV on V), with Löwdin's projections of the states", "program": "our DFT code", "known_error": "In our tests on eleven compounds of Cr to Ni, VASP's U, which acts on other orbitals than our DFT code's, gave the d states 1 to 9 points more of the valence edge, in one made the lowest empty state another band's, and moved the d states' centre up by up to 0.4 eV and the anion's p down by up to 0.6 in the five where those were compared, while another choice of orbitals often changes a share by 10 to 60% of itself."}, "notes": ["Our DFT code projects the states on free atoms' orbitals, made orthogonal by Löwdin's method, and our own script averages over energy, so counts and shares are approximate.", "A shell's centre is the mean energy of the middle 80% of its filled states, over all its element's atoms, and its marks are the means around their 10% and 90% points. Its count includes its share of the bonds, so a formally empty shell has one too.", "What a shell has below the lowest energy that is counted, as in the 2s bands of N, O and F, is left out, so its count can be short.", "Energies are from the valence-band top, and states are counted down to −12 eV. A shell may have gaps between its marks, so its centre is a mean and needn't be a level. Weight in a distant band can pull a mark far out, and the centre too.", "The U lowers the filled states of the shell that it acts on and raises the empty ones, so these figures depend on its size.", "The shares of the highest filled and the lowest empty state are means over any states that are degenerate with them. Those within 0.3 eV can differ, since a flatter band nearby can outweigh that state.", "The rest of the states lies in shells that aren't named, such as most elements' outer s, or in no orbital, as between the atoms. Most metals' empty p shells aren't projected on, so their neighbours' counts and shares take in part of that weight.", "The remaining notes are on the crystal's structure and ground state.", "In our tests on oxides, the gap in r²SCAN with a U missed measured ones by 0.5 eV on average, and was about as often too wide as too narrow.", "r²SCAN+U can choose the wrong magnetic order, or give one to a crystal that really has none.", "With a U, an order of the d orbitals can distort a crystal far more than it really does."], "caution": "The crystal's structure or ground state is in some doubt; see the notes after the results.", "structure": {"cell": {"a": 8.488, "b": 8.49, "c": 8.491, "alpha": 60.39, "beta": 60.39, "gamma": 60.33}, "sites": [["Co", "1a", 0, 0, 0], ["Mn", "1a", 0.1425, 0.1373, 0.137], ["Mn", "1a", 0.6416, 0.6391, 0.6402], ["V", "1a", 0.2872, 0.2837, 0.2835], ["V", "1a", 0.4984, 0.4948, 0.4956], ["V", "1a", 0.7894, 0.7867, 0.7862], ["P", "1a", 0.1017, 0.6781, 0.3963], ["P", "1a", 0.1885, 0.5982, 0.893], ["P", "1a", 0.3983, 0.0991, 0.6783], ["P", "1a", 0.6016, 0.8916, 0.1856], ["P", "1a", 0.682, 0.3958, 0.0993], ["P", "1a", 0.8969, 0.1839, 0.5973], ["O", "1a", 0.0216, 0.6379, 0.8357], ["O", "1a", 0.065, 0.1925, 0.4033], ["O", "1a", 0.1022, 0.8675, 0.2348], ["O", "1a", 0.1386, 0.5164, 0.3352], ["O", "1a", 0.1682, 0.7563, 0.9386], ["O", "1a", 0.1976, 0.4039, 0.0617], ["O", "1a", 0.2355, 0.1021, 0.8666], ["O", "1a", 0.2556, 0.6215, 0.4771], ["O", "1a", 0.3381, 0.1357, 0.5158], ["O", "1a", 0.3853, 0.5593, 0.7305], ["O", "1a", 0.4081, 0.0608, 0.1931], ["O", "1a", 0.4803, 0.2519, 0.6213], ["O", "1a", 0.5205, 0.3346, 0.1358], ["O", "1a", 0.5606, 0.902, 0.6982], ["O", "1a", 0.5636, 0.7294, 0.3821], ["O", "1a", 0.6252, 0.4771, 0.2528], ["O", "1a", 0.6421, 0.834, 0.0182], ["O", "1a", 0.7009, 0.5586, 0.9026], ["O", "1a", 0.7336, 0.3801, 0.5611], ["O", "1a", 0.7596, 0.9378, 0.1651], ["O", "1a", 0.8387, 0.0165, 0.638], ["O", "1a", 0.8714, 0.234, 0.1007], ["O", "1a", 0.905, 0.6969, 0.5594], ["O", "1a", 0.9444, 0.1613, 0.7552]], "relaxed_in": "r²SCAN+U (U = 2.3 eV on Co, 1.7 eV on Mn and 1 eV on V)", "starting_structure": "a calculated one from the Materials Project"}, "values": {"filled_shells": {"Co 3d": {"electrons_per_atom": 7.1, "centre_eV": -2.25, "lower_mark_eV": -5.6, "upper_mark_eV": -0.1}, "Mn 3d": {"electrons_per_atom": 5.1, "centre_eV": -2.81, "lower_mark_eV": -5.3, "upper_mark_eV": -1.1}, "V 3d": {"electrons_per_atom": 2.9, "centre_eV": -4.13, "lower_mark_eV": -8.2, "upper_mark_eV": -0.7}, "P 3p": {"electrons_per_atom": 1.0, "centre_eV": -6.52, "lower_mark_eV": -7.9, "upper_mark_eV": -3.4}, "O 2p": {"electrons_per_atom": 5.0, "centre_eV": -4.35, "lower_mark_eV": -8.0, "upper_mark_eV": -1.8}}, "shares_within_0.3_eV_of_the_valence_band_top_percent": {"Co 3d": 74, "O 2p": 18, "V 3d": 5, "P 3p": 1, "the rest": 2}, "shares_within_0.3_eV_of_the_conduction_band_bottom_percent": {"V 3d": 74, "O 2p": 21, "P 3p": 1, "Co 3d": 1, "the rest": 3}, "shares_of_the_highest_filled_state_percent": {"Co 3d": 77, "O 2p": 18, "V 3d": 2, "P 3p": 1, "the rest": 2}, "shares_of_the_lowest_empty_state_percent": {"V 3d": 75, "O 2p": 18, "P 3p": 2, "Co 3d": 1, "the rest": 3}}, "ground_state": {"method": "r²SCAN+U", "program": "our DFT code", "energy_above_hull_meV_per_atom": 24, "magnetic_order": "antiferromagnetic", "kind_of_order_is_decided_in_this_method": false}, "notes_on_the_results": {"notes": ["The remaining notes are on the crystal's structure and ground state.", "The crystal's structure is within 0.1 Å of space group R3.", "The crystal's relaxation began in space group R3 with 36 atoms in the primitive cell, and didn't keep that symmetry.", "The magnetic order is undecided, since the lowest states are too close to rank with confidence.", "The electrons with a U may settle in several states, and this is the lowest that a search found in this cell."]}, "run_times": {"this_property": ["Our DFT code, r²SCAN+U single point with density of states (72 atoms, 48 k-points, 245-point k-mesh for the density of states, spin-polarised): 30 min on 16 vCPUs (AMD EPYC)."]}}